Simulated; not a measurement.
{"formula": "Sr7Sb3N2", "space_group": "I4/mmm", "property": "orbital make-up of the electronic states", "method": {"name": "r²SCAN+rVV10, with Löwdin's projections of the states", "program": "our DFT code", "known_error": "In our tests on 61 crystals, our DFT code and VASP agreed within 0.05 eV on a centre and 1 point on a share nine times in ten, but another choice of orbitals often changes a share by 10 to 60% of itself, and typically moves a centre by 0.1 eV, or by 0.3 for an early metal's d and 0.7 for a metal's p."}, "notes": ["Our DFT code projects the states on free atoms' orbitals, made orthogonal by Löwdin's method, and our own script averages over energy, so counts and shares are approximate.", "A shell's centre is the mean energy of the middle 80% of its filled states, over all its element's atoms, and its marks are the means around their 10% and 90% points. Its count includes its share of the bonds, so a formally empty shell has one too.", "What a shell has below the lowest energy that is counted, as in the 2s bands of N, O and F, is left out, so its count can be short.", "Energies are from the Fermi level, and states are counted down to −12 eV, or −17 for Sb 5s. A shell may have gaps between its marks, so its centre is a mean and needn't be a level. Weight in a distant band can pull a mark far out, and the centre too.", "Densities of states are of both spins, and are converged to about 5%, except beside narrow peaks and in dips. Those at the Fermi level are averaged over about 0.1 eV, so beside a steep edge they take in its tail.", "The rest of the states lies in shells that aren't named, such as most elements' outer s, or in no orbital, as between the atoms. Most metals' empty p shells aren't projected on, so their neighbours' counts and shares take in part of that weight.", "The empty d shell of Sr is projected on for the shares, and not for the counts.", "The d shell of Sr is wide enough to take in part of the neighbours' states, so its weight at the Fermi level can be too high.", "These states are calculated without spin–orbit coupling, which would split Sb 5p."], "structure": {"cell": {"a": 5.096, "c": 27.284}, "sites": [["Sr", "2a", 0, 0, 0], ["Sr", "4e", 0, 0, 0.197], ["Sr", "8g", 0, 0.5, 0.0965], ["Sb", "2b", 0, 0, 0.5], ["Sb", "4e", 0, 0, 0.32], ["N", "4e", 0, 0, 0.0959]], "relaxed_in": "r²SCAN+rVV10", "starting_structure": "a calculated one from the Alexandria database"}, "values": {"filled_shells": {"Sb 5s": {"electrons_per_atom": 1.8, "centre_eV": -7.84, "lower_mark_eV": -8.2, "upper_mark_eV": -7.7}, "Sb 5p": {"electrons_per_atom": 4.9, "centre_eV": -0.94, "lower_mark_eV": -1.9, "upper_mark_eV": -0.4}, "N 2p": {"electrons_per_atom": 4.8, "centre_eV": -0.91, "lower_mark_eV": -1.9, "upper_mark_eV": -0.2}}, "states_at_the_fermi_level_per_eV_per_atom": 0.36, "mean_states_per_eV_per_atom_in_ranges_from_the_fermi_level": {"−1.5 to 0 eV": 1.19, "−0.3 to 0 eV": 0.61, "0 to 0.3 eV": 0.23, "0 to 1.5 eV": 0.056}, "shares_at_the_fermi_level_percent": {"N 2p": 49, "Sb 5p": 30, "Sr 4d": 18, "the rest": 4}, "states_at_the_fermi_level_per_eV_per_atom_of_its_element": {"Sr 4d": 0.11, "Sb 5s": 0.002, "Sb 5p": 0.43, "N 2p": 1.06}}, "ground_state": {"method": "r²SCAN+rVV10", "program": "our DFT code", "energy_above_hull_meV_per_atom": 27, "magnetic_order": "none"}, "notes_on_the_results": {"notes": ["Within 1.5 eV of the Fermi level the density of states, per eV and atom and averaged over about 0.1 eV, is highest (2.18) at −0.55 eV. It stays above half of that from −1.13 to −0.33 eV. Unaveraged, it is under 0.002, as in a gap or a very light band, from about +0.53 to +1.43 eV."]}, "run_times": {"this_property": ["Our DFT code, r²SCAN+rVV10 single point with density of states, 2 runs (12 atoms, 7×7×7 k-mesh, 13×13×13 k-mesh for the density of states): 46 to 53 s each on 16 vCPUs (AMD EPYC).", "Of these, the runs added for the analysis of the shells (methods run: r²SCAN+rVV10) used 12 vCPU-minutes.", "Of these, the runs added for the analysis of the Fermi level (methods run: r²SCAN+rVV10) used 14 vCPU-minutes.", "A calculation may also rest on runs that weren't added for it."]}}